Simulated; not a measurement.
{"formula": "NaIrIO6", "space_group": "P312", "property": "magnetic ground state among collinear orders", "method": {"name": "r²SCAN", "program": "The DFT code, and the DFT code for spin–orbit coupling, in r²SCAN's locally collinear form", "known_error": "On insulators without a U in our tests, it told rightly whether a magnet has a net moment or is an antiferromagnet in 124 of 135, missed measured ordered moments by 0.4 μB on average, and gave an order to 9 of 22 that really have none. Its competing phases and elements may have used any of our builds. Put on one zero, their energies agreed within 0.13 meV per atom in nine of ten, but about one magnetic run in fifty ended in another state."}, "notes": ["The moments are spins alone, and a site's is that within a sphere whose radius is about 0.4 of its atom's shortest bond. That holds only a third to three quarters of a 4d or 5d ion's spin.", "The values with spin–orbit coupling rest on a further run, with no atom moved and the spins started along c. All the others leave it out.", "The magnetic orders were compared without spin–orbit coupling, which is strong on Ir, and can change which is lowest."], "caution": "Some of these results are doubtful; see the notes after them.", "values": {"magnetic_order": "antiferromagnetic", "kind_of_order_is_decided_in_this_method": false, "net_moment_μB_per_formula_unit": 0.0, "site_moments_μB": {"Ir": [0.44, -0.44], "O": [0.14, -0.14, 0.0]}, "with_spin_orbit": {"sizes_of_spin_moments_μB": {"Ir": 0.38}}, "without_it_on_the_same_k_points": {"sizes_of_spin_moments_μB": {"Ir": 0.45}}, "list_of_orders": [{"order": "the ground state's order (spins opposed in all of the Ir–Ir pairs at 5.06 Å and none at 5.17 Å)", "energy_meV_per_magnetic_atom": -0.4}, {"order": "parallel spins", "energy_meV_per_magnetic_atom": 0}, {"order": "spins opposed in none of the Ir–Ir pairs at 5.06 Å and half at 5.17 Å", "energy_meV_per_magnetic_atom": 6.2}, {"order": "spins opposed in all of the Ir–Ir pairs at 5.06 Å and all at 5.17 Å", "energy_meV_per_magnetic_atom": 13.8}]}, "structure": {"cell": {"a": 5.201, "c": 5.06}, "sites": [["Na", "1a", 0, 0, 0], ["Ir", "1d", "1/3", "2/3", 0.5], ["I", "1f", "2/3", "1/3", 0.5], ["O", "6l", 0.3718, 0.0081, 0.7088]], "relaxed_in": "r²SCAN", "starting_structure": "a calculated one from the Alexandria database"}, "ground_state": {"method": "r²SCAN", "program": "The DFT code, and the DFT code for spin–orbit coupling, in r²SCAN's locally collinear form", "energy_above_hull_meV_per_atom": 58}, "notes_on_the_results": {"notes": ["By their coarse meshes of k-points, the list's energies can be several meV off.", "The runs in the list of orders may have filled the orbitals otherwise than the ground state, in which case their energies don't measure only the coupling of its spins.", "The magnetic order is undecided, since the lowest states are too close to rank with confidence. One of them has a net moment of 1.0 μB per formula unit, and the values are for another. Spins are opposed in all of the Ir–Ir pairs at 5.06 Å and in none at 5.20 Å. The spins form alternating (001) layers, 5.1 Å apart.", "This is the lowest state found from 14 collinear starts. The list's distances and energies, per Ir, are from rougher runs with fewer k-points, on one structure close to the final one. With the two compared states relaxed and with the full k-points, this state lies 0.4 meV per Ir below parallel spins. In the rougher runs, an opposed order at −0.4 meV per Ir has a gap in r²SCAN that is 0.08 eV wider than parallel spins'. The list leaves out further states, from +14.2 up.", "Parallel spins gain 62 meV per Ir on leaving the crystal's symmetry, under which the electrons share a degenerate level's orbitals equally. That comes from filling some of those orbitals rather than others, together with the distortion, and mostly from the filling if the atoms hardly move. The comparison of the orders allows for it.", "A distortion to a lower symmetry strains the crystal by up to 1.4% and shifts atoms by up to 0.06 Å, which is averaged out in the structure that is given. Before that averaging, Ir has 6 O (2 at 1.93, 2 at 2.01 and 2 at 2.02 Å).", "Without a U, the gap in r²SCAN of a compound with moments on an open d shell can be several times too narrow.", "The two runs' gaps are 0.35 eV with the coupling and 0.38 eV without it. The gap with the coupling is given as it stands, so its difference from the ground state's own gap includes the change of PAW data. The spins' common axis was held where it started, and another may be lower in energy.", "With spin–orbit coupling, Ir's spin density can point many ways within each atom, and r²SCAN has no unique form for that. The run with it takes the locally collinear form, which follows the spin's direction at each point. The gap and Ir's spin can depend strongly on that choice, and on the code. The projected form, which is the DFT code's default and takes only the spin along one axis, tends to give narrower gaps, and the multicollinear form wider ones. None is known to be the most accurate.", "The integral of the spin density's size, whatever its direction, is 1.06 μB per formula unit with the coupling and 1.09 without it."]}}